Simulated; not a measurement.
{"formula": "Li4Cu3FeO8", "space_group": "R-3m", "property": "effective masses", "method": {"name": "r²SCAN+U without spin–orbit coupling or phonons, as the bare bands' conductivity masses, averaged over each edge's carriers at 300 K", "program": "The DFT code and BoltzTraP2 26.3.1"}, "notes": ["A carrier's mass is the harmonic mean over directions.", "The distance to the next band is the least at one k-point, among the states within 0.1 eV of the edge.", "The moments are held in their order, which a real crystal may have lost at 300 K. Another order, even of nearly the same energy, can halve or double a heavy mass.", "Values are capped at 50 mₑ. A heavier mass is only rough, and the interpolation's noise can make it far too light.", "The calculated cell is nearly 8 copies of a smaller one. That folds the bands, so the next band can be the same one, brought from another wavevector.", "These masses can depend strongly on the U, and with the same U two codes differed by a quarter in one of our tests. Real carriers in such a crystal may hop as small polarons, which are left out.", "The remaining notes are on the crystal's structure and ground state.", "r²SCAN+U can choose the wrong magnetic order, or give one to a crystal that really has none."], "caution": "Some of these results are doubtful; see the notes after them.", "structure": {"cell": {"a": 5.802, "c": 14.34}, "sites": [["Li", "3a", 0, 0, 0], ["Li", "9e", 0.5, 0, 0], ["Cu", "9d", 0.5, 0, 0.5], ["Fe", "3b", 0, 0, 0.5], ["O", "6c", 0, 0, 0.242], ["O", "18h", 0.1682, 0.8318, 0.5772]], "relaxed_in": "r²SCAN+U (U = 2.5 eV on Fe)", "starting_structure": "a calculated one from the Materials Project"}, "values": {"electron_mass_mₑ": 1.5, "electron_masses_by_direction_mₑ": {"in the ab plane": 1.0, "along c": "over 50"}, "electron_density_of_states_mass_mₑ": 4.9, "effective_density_of_conduction_states_at_300_K_per_cm3": 2.7e+20, "distance_to_the_next_conduction_band_of_its_spin_eV": 0.06, "hole_mass_mₑ": 3.2, "hole_masses_by_direction_mₑ": {"in the ab plane": 2.1, "along c": "over 50"}, "hole_density_of_states_mass_mₑ": 6.6, "effective_density_of_valence_states_at_300_K_per_cm3": 4.2e+20, "distance_to_the_next_valence_band_of_its_spin_eV": 0.0}, "ground_state": {"method": "r²SCAN+U", "program": "dft", "energy_above_hull_meV_per_atom": 27, "magnetic_order": "antiferromagnetic"}, "notes_on_the_results": {"notes": ["Electrons: 1.03 mₑ in the ab plane and 71 along c, with a harmonic mean of 1.53. Their density-of-states mass, with all bands and valleys, is 4.86 mₑ. At the edge's own wavevector, the next band of its spin lies 0.09 eV higher. Among the states within 0.1 eV of the edge, that vertical distance falls to about 0.06 eV.", "Holes: 2.15 mₑ in the ab plane and 520 along c, with a harmonic mean of 3.21. Their density-of-states mass, with all bands and valleys, is 6.58 mₑ. Two bands of one spin meet at the edge, to within 5 meV.", "The gap of these bands, 0.78 eV, is well under HSE06's, 2.08, but HSE06 can overstate the gaps of such compounds, so either may be the nearer.", "The remaining notes are on the crystal's structure and ground state.", "The crystal has moments on Cu, which has no U, and in our tests on such compounds the gap in r²SCAN+U was typically a third of HSE06's."], "on_the_method": {"known_error": "We have no test on magnets or on bands as narrow as its holes', whose masses depend strongly on the functional and the U, and whose real carriers often hop as small polarons."}}, "run_times": {"this_property": ["r²SCAN+U single point with band energies, 5 runs (32 atoms, 196 k-points, spin-polarised): from 24 s (bands at 28 k-points) to 2.5 min (bands at 320 k-points) on 16 vCPUs, summing to 7.2 min.", "BoltzTraP2, band interpolation and Boltzmann transport (32 atoms, 20 bands, 424 irreducible k-points): 10 s on 4 vCPUs (Intel Xeon).", "Together these used 1.9 vCPU-hours."]}}